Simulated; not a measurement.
{"formula": "KCuF3", "space_group": "I4/mcm", "property": "magnetic ground state among collinear orders", "method": {"name": "r²SCAN+U (U = 3 eV on Cu)", "program": "dft", "known_error": "It can choose the wrong order, or give one to a crystal that really has none, and on three antiferromagnets of divalent Cu in our tests, r²SCAN with a U made the strongest coupling 1.3 to 1.9 times the measured one. Its competing phases and elements may have used one too. Put on one zero, their energies agreed within 0.13 meV per atom in nine of ten, but about one magnetic run in fifty ended in another state."}, "notes": ["The moments are spins alone, and a site's is that within a sphere whose radius is about 0.4 of its atom's shortest bond.", "A label such as F2 counts that element's sites, in the structure's order.", "In our tests on five chlorides and bromides, the gap in r²SCAN with a U was up to 1.5 eV too narrow. We have tested no fluoride, whose gap may be several eV too narrow."], "caution": "Some of these results are doubtful; see the notes after them.", "values": {"magnetic_order": "antiferromagnetic", "kind_of_order_is_decided_in_this_method": true, "net_moment_μB_per_formula_unit": 0.0, "site_moments_μB": {"Cu": [0.79, -0.79], "F2": [0.05, -0.05]}, "list_of_orders": [{"order": "the ground state's order (spins opposed in all of the Cu–Cu pairs at 3.96 Å and none at 4.10 Å)", "energy_meV_per_magnetic_atom": -28}, {"order": "spins opposed in all of the Cu–Cu pairs at 3.96 Å and half at 4.10 Å", "energy_meV_per_magnetic_atom": -24}, {"order": "spins opposed in all of the Cu–Cu pairs at 3.96 Å and all at 4.10 Å", "energy_meV_per_magnetic_atom": -21}, {"order": "spins opposed in half of the Cu–Cu pairs at 3.96 Å and half at 4.10 Å", "energy_meV_per_magnetic_atom": -13.1}, {"order": "parallel spins", "energy_meV_per_magnetic_atom": 0}]}, "structure": {"cell": {"a": 5.825, "c": 7.854}, "sites": [["K", "4a", 0, 0, 0.25], ["Cu", "4d", 0, 0.5, 0], ["F", "4b", 0, 0.5, 0.25], ["F", "8h", 0.2287, 0.7287, 0]], "relaxed_in": "r²SCAN+U (U = 3 eV on Cu)", "starting_structure": "a measured one from the Crystallography Open Database"}, "measured": ["The measured magnetic order is antiferromagnetic, in an A-type pattern, at low temperature (quoted by Deisenhofer et al., arXiv:0809.0666, 2008).", "The measured ordered moment of its Cu atoms is 0.49 μB (quoted by Nakano et al., arXiv:2305.07189, 2023).", "A real order can be non-collinear, or repeat over a longer distance than any of the few arrangements that are calculated.", "An ordered moment that is measured by neutrons includes the orbital part, and in an antiferromagnet is lowered by zero-point fluctuations of the spins, while a calculated one is the spin within a sphere."], "ground_state": {"method": "r²SCAN+U", "program": "dft", "energy_above_hull_meV_per_atom": 0}, "notes_on_the_results": {"notes": ["By their coarse meshes of k-points, the list's energies can be several meV off.", "Spins are opposed in all of the Cu–Cu pairs at 3.93 Å and in none at 4.12 Å. The spins form alternating (001) layers, 3.9 Å apart. The pairs that F bridges at over 140° are Cu–F–Cu at 3.93 Å (180°), all opposed; and Cu–F–Cu at 4.12 Å (180°), all parallel.", "This is the lowest state found from eight collinear starts. The list's distances and energies, per Cu, are from rougher runs with fewer k-points, on the structure relaxed from parallel spins. With the two compared states relaxed and with the full k-points, this state lies 30 meV per Cu below parallel spins. The list leaves out further states, from −3.0 up.", "The electrons with a U may settle in several states, and this is the lowest that a search found in this cell."]}}